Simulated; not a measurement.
{"formula": "In2MoSbO8", "space_group": "Cmmm", "property": "refractive index and optical absorption", "method": {"name": "r²SCAN+U by independent particles, moved to HSE06's gap, without excitons, local fields, phonons or spin–orbit coupling", "program": "dft", "known_error": "We have no test on magnets, and in our tests on 54 other crystals with direct gaps over 1.2 eV, it missed the refractive index measured below the gap by 3% on average."}, "notes": ["Those differ slightly, which adds to the error of any difference between the runs, and can by itself fail a check.", "In a magnet one shift for all transitions is crude, and those within an ion's own shell, which colour many such crystals, are missing. If p, d or f levels of Sb form a band edge, spin–orbit coupling mixes them, which can brighten a weak or forbidden transition, though not one that parity forbids, and can shrink the spread between polarisations.", "Spin–orbit coupling, which is left out, may change the gap and this spectrum.", "The onsets share the error of HSE06's gap. In our one test on a magnet of a 4d or 5d metal HSE06's gap was about 2 eV wider than the measured one, and in 44 magnetic insulators of 3d metals it missed by 0.7 eV on average.", "The remaining notes are on the crystal's structure and ground state.", "The gap in r²SCAN+U may be too narrow, but a U on Mo or W can also open a gap in a crystal that is really a metal.", "r²SCAN+U can choose the wrong magnetic order, or give one to a crystal that really has none.", "A U can give moments to a compound with one d electron that really has none, as it does the metal SrVO₃, and VO₂, whose ions really pair."], "caution": "Some of these results are doubtful; see the notes after them.", "values": {"refractive_index_at_long_wavelengths": 2.21, "electronic_permittivity": 4.88, "refractive_index_at_589_nm": 2.32, "refractive_index_at_589_nm_by_polarisation": {"along a": 2.43, "along b": 2.12, "along c": 2.41}, "birefringence_at_long_wavelengths": 0.254, "birefringence_at_589_nm": 0.31, "abbe_number": 13, "onset_of_direct_absorption_at_1_per_μm_eV": 3.3, "onset_above_band_gap_eV": 0.63, "onset_of_direct_absorption_at_10_per_μm_eV": 3.57, "direct_absorption_at_589_nm_per_μm": 0, "efficiency_of_an_ideal_solar_cell_0.5_μm_thick_by_direct_absorption_percent": 2.7}, "structure": {"cell": {"a": 6.654, "b": 6.857, "c": 6.404}, "sites": [["In", "4k", 0, 0, 0.2505], ["Mo", "2b", 0.5, 0, 0], ["Sb", "2c", 0.5, 0, 0.5], ["O", "4g", 0.2155, 0, 0], ["O", "4h", 0.2077, 0, 0.5], ["O", "8n", 0, 0.3176, 0.2501]], "relaxed_in": "r²SCAN+U (U = 2.7 eV on Mo)", "starting_structure": "a calculated one from the Alexandria database"}, "ground_state": {"method": "r²SCAN+U", "program": "dft", "energy_above_hull_meV_per_atom": 6, "magnetic_order": "antiferromagnetic"}, "notes_on_the_results": {"notes": ["Every transition is moved up by 0.31 eV, which makes the least direct gap 2.85 eV, as in HSE06. The band gap in HSE06 is 2.67 eV, and without phonons nothing is absorbed between the two.", "The transition across r²SCAN+U's least direct gap is forbidden or nearly so: its Kane energy 2|p|²/m is under 0.01 eV. The first transition at that point whose mean Kane energy is 1 eV or more lies 1.35 eV higher.", "Direct absorption that is under 1 per μm, but can still matter in a thick piece, begins at the least direct gap of 2.85 eV.", "Some polarisation reaches 1 per μm at 3.20 eV, and at 3.40 eV all of them do, a spread of 0.20 eV. By axis, it is first reached at 3.32 eV along a, 3.40 eV along b and 3.20 eV along c.", "Up to 10 eV, the mean ε₂, smoothed, has peaks of 5.2 at 4.4 eV and 4.2 at 7.7 eV.", "Sunlight (AM1.5G) offers 4.3 mA/cm² above the band gap of 2.67 eV, of which a film 500 nm thick on a mirror, with no reflection at its front, absorbs 1.2 by direct transitions. With only the radiative loss of a perfect absorber with that gap, a film's efficiency would be 2.7%.", "HSE06 can hold up moments and open a false gap in a compound of a 4d or 5d metal that is really a metal, as many ruthenates and molybdates are."]}, "run_times": {"this_property": ["HSE06 single point with band energies (24 atoms, 30 k-points, bands at 6 k-points, spin-polarised): 74 s on 16 vCPUs (AMD EPYC).", "PBEsol+U single point, 2 runs (24 atoms, 12 k-points, spin-polarised): 7 to 10 s each on 4 vCPUs (AMD EPYC).", "PBEsol+U search for the lowest filling of the orbitals (24 atoms, 12 k-points, spin-polarised, light settings): 30 s on 4 vCPUs (AMD EPYC).", "HSE06 single point with band energies (24 atoms, 30 k-points, bands at 6 k-points, spin-polarised): 6.3 min on 16 vCPUs (AMD EPYC).", "r²SCAN+U single point with independent-particle optics, 2 runs (24 atoms, 128 k-points, spin-polarised): 37 s (1 k-point for the optics, 47 empty bands) and 16 min (76 empty bands) on 16 vCPUs (AMD EPYC).", "Together these used 6.5 vCPU-hours."]}}